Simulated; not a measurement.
{"property": "adsorption energy", "adsorbate": "HNEt2", "adsorbate_name": "diethylamine", "adsorbate_formula": "C4H11N", "surface": "bare C54-TiSi₂(001)", "series": ["Adsorption of the secondary amines on bare C54-TiSi₂(001), changing the alkyl groups", "Adsorption of HNEt2 on bare silicides and aluminides, changing the compound"], "definition": "The energy of the slab with one adsorbate, less those of the relaxed clean slab and the free adsorbate, so that a negative one means binding. It has no zero-point, thermal or spin–orbit term.", "method": "Plane-wave PAW DFT, with a dipole correction and Gaussian smearing of 0.2 eV, extrapolated to none. r²SCAN+rVV10 relaxed the slabs at a cutoff of 570 eV with a shifted 2×2 mesh, and their energies are single points with a Γ-centred 3×3 mesh. rev-vdW-DF2, vdW-DF2 and optB88-vdW each relaxed the lowest structure and its references again, with no search of its own (so a looser form may be lower in it) and with the slab scaled to its own lattice, at 510 eV (570 for vdW-DF2 and optB88-vdW). The free adsorbate is in a box, at Γ with 0.01 eV of smearing, relaxed from a conformer that the learned potential OrbMol chose. The DFT code's cutoffs are the middle of a smooth edge, and its single points have its search for lower electronic states. The slab's runs have no spin.", "slab": "The slab was cut from the bulk crystal, with 4 atomic layers. The lowest 2 are held at the bulk's places. Its cell has 32 Ti and 64 Si, and one adsorbate on one side, which is 0.64 per nm².", "search": "The learned potential PET-MAD with D3 and another learned potential proposed poses from 240 starts and 48 further moves. DFT took a few steps in 10 trials, and went on to relax 4. The search was for the whole molecule, and didn't look for its reactions, whose products may lie much lower. Starts were put in contact, so a barrier may lie between the gas and a structure here.", "known_errors": "This sort of face wasn't checked against measurements. On others r²SCAN+rVV10 mostly bound small adsorbates too strongly, with mean errors of 23% for atoms, radicals and CO on bare metals, 31% for other molecules there and 41% on bare conducting compounds. Against the RPA on its own structures, on Cu, Ru, Mo and TiN, r²SCAN+rVV10 bound molecules more strongly by 0.42 eV on average (44%, in 38 cases), and atoms and radicals by 0.45 eV (12%, in 17). rev-vdW-DF2 did so by 21% and 13%. In 70 random cases, two searches that were at least as thorough as this one differed by over 0.05 eV in five (by up to 1.2 eV, or about 50%), and in a sixth only one of them found a minimum with the molecule whole. So a lower structure is missed in a few per cent or more. In 25 cases, 1.3 to 2 times the area moved the energy by 0.02 eV on average (1%), and 0.19 at most. On ten metallic faces two more held layers moved CO's and O's energies by 0.06 eV on average (2%), and by 0.13 at most.", "notes": ["This four-layer slab takes a slight (2×1) distortion, which is calculated and not a measured one.", "The energies here count from a higher, metastable form."], "adsorption_energy_eV": {"r²SCAN+rVV10": -1.43, "rev-vdW-DF2": -1.37, "vdW-DF2": null, "optB88-vdW": null}, "why_null": {"vdW-DF2": "The slab doesn't keep its form in that functional, where atoms of the clean one moved by up to 1.0 Å.", "optB88-vdW": "The slab doesn't keep its form in that functional, where atoms of the clean one moved by up to 1.2 Å."}, "agreement": "The 2 functionals agree on the sign. They span 0.06 eV, or 4% of r²SCAN+rVV10's value.", "log10_of_the_desorption_rate_per_s": {"about": "Only an estimate, which takes the binding energy for the barrier. Its prefactor of 1e16 per second is assumed, and could be off by two or three powers of ten. Each 0.1 eV of error in the energy is about another, and r²SCAN+rVV10 mostly binds too strongly, so the true rate is probably higher, and may lie outside the range. A reaction may come first.", "150 °C": {"r²SCAN+rVV10": -1, "range_over_the_functionals": [-1, 0]}, "300 °C": {"r²SCAN+rVV10": 3, "range_over_the_functionals": [3, 4]}}, "in_r²SCAN+rVV10": {"geometry": {"about": "A bond here is a distance within 0.4 Å of the sum of two covalent radii, or 0.3 Å with H.", "binding": "Its N is bonded to 1 Ti of the surface.", "bonds_to_the_surface": {"adsorbate N (which had bonds to 2 C and 1 H) to surface Ti": {"ang": [2.3], "bond_index_ICOBI": [0.34]}}, "height_of_its_lowest_N_over_the_outermost_Si_and_Ti_ang": 2.43, "its_most_changed_bonds_free_and_adsorbed_ang": {"C–N": [[1.455, 1.493], [1.455, 1.486]], "C–H": [[1.105, 1.091], [1.105, 1.092], [1.093, 1.09], [1.09, 1.093]]}, "angles_free_and_adsorbed_deg": {"at its bonded N": [[109.0, 109.0, 113.2], [105.6, 106.3, 112.4]]}, "largest_move_in_the_slab_but_for_H_ang": {"Ti": 0.17}, "shortest_distance_to_its_periodic_images_ang": 7.5}, "parts_of_the_energy_eV": {"straining_the_slab": 0.12, "straining_the_adsorbate": 0.15, "joining_the_two_in_those_shapes": -1.7}, "rVV10's_term_within_the_whole_eV": -0.38, "bader_charges_e": {"net_on_the_adsorbate's_atoms": -0.02, "at_its_closest_bonds_before_and_after": {"adsorbate N (which had bonds to 2 C and 1 H)": [-1.04, -1.1], "surface Ti": [1.23, 1.35]}}, "dipole_of_the_free_adsorbate_debye": 0.85, "work_function_clean_and_covered_eV": [3.84, 3.23], "d_band_centre_of_the_clean_site_from_the_fermi_level_eV": {"Ti": 0.96}, "structure": {"about": "In Å, from the slab's nearest atom, with z along the outward normal.", "cell_ang": [[12.547, 0.0, 0.0], [-1.763, 12.492, 0.0], [0.0, 0.0, 27.0]], "adsorbate": ["C 1.52 -1.20 3.48", "C 1.03 0.19 3.13", "N -0.20 0.19 2.29", "C -1.33 -0.55 2.92", "C -1.70 -0.06 4.31", "H 0.86 -1.72 4.16", "H 1.64 -1.80 2.58", "H 2.50 -1.12 3.96", "H 0.84 0.76 4.05", "H 1.79 0.73 2.57", "H -0.50 1.17 2.23", "H -1.07 -1.61 2.92", "H -2.18 -0.44 2.25", "H -2.60 -0.58 4.64", "H -0.92 -0.25 5.05", "H -1.92 1.01 4.30"], "nearest_atoms_of_the_slab": ["Ti 0.00 0.00 0.00", "Si -2.74 0.71 -0.20", "Si -0.90 2.74 -0.06", "Si 0.81 -2.46 -0.17", "Si 1.87 1.96 -0.12", "Si 2.79 -0.46 -0.13", "Si -1.73 -2.38 -0.19", "Ti -4.38 -1.66 -0.18", "Ti 3.52 -3.12 -0.17", "Ti 4.64 1.49 -0.18"]}}, "as_the_other_functionals_relaxed_it": {"rev-vdW-DF2": {"lattice_longer_by_percent": 0.6, "bond_from_its_N_to_Ti_ang": 2.31}}, "orbital_levels_from_the_vacuum_eV": {"about": "An empty level within 1.2 eV of the vacuum is left out.", "r²SCAN+rVV10": {"free_adsorbate": {"highest_filled": -5.28}}}, "runs_below": "They are those on the slab with its adsorbate, and any that ran out of memory. The references' had like inputs, and are left out with their warnings. The first steps were stopped after six on purpose, which the DFT code can call a failure.", "run_times": ["relaxations with a learned potential, and not DFT (112 atoms): 38 s on one shared H100.", "search for poses with the learned potential PET-MAD-S 1.6.0 and D3 (112 atoms): 1,562 s on 16 vCPUs (AMD EPYC).", "r²SCAN+rVV10 first steps from several poses in the DFT code, 3 runs (112 atoms): 738 to 1,733 s each on 8 vCPUs (Intel Xeon).", "r²SCAN+rVV10 relaxation, 4 runs (112 atoms): 123 to 1,172 s each on 8 vCPUs (AMD EPYC, Intel Xeon).", "r²SCAN+rVV10 single point, 4 runs (112 atoms): 186 to 1,404 s each on 16 vCPUs (AMD EPYC, Intel Xeon).", "rev-vdW-DF2 relaxation (112 atoms): 601 s on 8 vCPUs (AMD EPYC).", "rev-vdW-DF2 single point (112 atoms): 92 s on 16 vCPUs (Intel Xeon).", "vdW-DF2 relaxation (112 atoms): 1,320 s on 8 vCPUs (AMD EPYC).", "vdW-DF2 single point (112 atoms): 101 s on 16 vCPUs (AMD EPYC).", "optB88-vdW relaxation (112 atoms): 1,635 s on 8 vCPUs (Intel Xeon).", "optB88-vdW single point (112 atoms): 81 s on 16 vCPUs (AMD EPYC)."]}